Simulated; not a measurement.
{"formula": "Ag2B2SeS3", "space_group": "C2", "property": "self-trapping of a carrier as a small polaron", "of": {"carrier": "hole"}, "method": {"name": "r²SCAN supercell at one k-point, searched from several distortions in PBEsol, with the carrier's self-interaction avoided by taking its energy from an orbital of the distorted, neutral cell and its forces from a run with a twentieth of it", "program": "VASP 6.6.1, with our DFT code for the permittivities", "known_error": "In 34 cases in oxides and halides, of which only three were free holes, it agreed with measurement on whether a carrier traps itself."}, "notes": ["A starting distortion around a single atom was calculated for Ag, S and Se, and for no other element.", "Only a few of the crystal's bonds and sites were distorted, so a trap elsewhere isn't ruled out.", "The remaining notes are on the crystal's structure and ground state.", "r²SCAN puts Cu's and Ag's filled d levels too high, so such a compound's gap is typically 0.6 to 1.1 eV too narrow, and can close."], "values": {"trapping_energy_eV": 0.0}, "structure": {"cell": {"a": 10.075, "b": 5.472, "c": 5.699, "beta": 121.21}, "sites": [["Ag", "4c", 0.1391, 0, 0.8991], ["B", "4c", 0.1289, 0.463, 0.3893], ["Se", "2a", 0, 0.6348, 0], ["S", "2b", 0, 0.296, 0.5], ["S", "4c", 0.2593, 0.2235, 0.3529]], "relaxed_in": "r²SCAN", "starting_structure": "a guess, made by putting other elements into a known structure and scaling its cell"}, "ground_state": {"method": "r²SCAN", "program": "our DFT code", "energy_above_hull_meV_per_atom": 83, "magnetic_order": "none"}, "notes_on_the_results": {"notes": ["The supercell has 48 atoms, and its images lie 9.8 Å apart. In that cell, at one mean-value k-point, away from Γ, VASP relaxed seven starting distortions with PBEsol, in which none bound the hole, and then the likeliest of them with r²SCAN. In r²SCAN, at that k-point, the undistorted cell's highest filled orbital is 45% on S, 40% on Ag and 14% on Se, counting only what lies within spheres about the atoms.", "No self-trapped hole was found. From the likeliest starting structure it spread too far to count as localised in both functionals, even when the forces that it exerts on the atoms were artificially increased. So the trapping energy is given as 0. A large polaron, wider than the cell, isn't ruled out."]}, "run_times": {"this_property": ["Our DFT code, r²SCAN single point (8 atoms, 72 k-points): 8 s on 4 vCPUs (Intel Xeon).", "Our DFT code, r²SCAN DFPT Γ-point phonons, permittivity and Born charges with their ground state (8 atoms, 120 k-points, further k-points of its own for the field's response): 37 s on 16 vCPUs (AMD EPYC)."]}}